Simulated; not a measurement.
{"material": "amorphous SiO₂/largely crystalline HfO₂ with an oxide layer of 50% Ce and 50% In", "family": "dipole layers between amorphous silica and largely crystalline hafnia", "design": {"dopant": "Ce", "codopant": "In", "share": 50}, "added_cations_1e14_per_cm2": {"Ce": 3.63, "In": 3.63}, "method": "Learned potentials made this structure. NEP89 quenched the two films, and PET-MAD relaxed them, and then, with every mass set to 25 u, melted the middle of the stack at 5000 K, held it at 3200 K for 4.5 ps, cooled it to 1400 K in 9 ps and then to 100 K, and relaxed it. r²SCAN at 500 eV (PAW, Γ point, dipole correction) then relaxed it for up to 12 steps, towards 0.12 eV/Å. Atoms tagged 0 stayed where the potentials put them, and those tagged 2 moved as one body. The undoped stacks' and crystalline oxides' values were calculated beforehand in the DFT code, with the same PAW files. A threshold shift is the vacuum step of a blank, which is the same stack with a layer of HfO₂, less this stack's.", "check_against_measurements": "This method missed its check: for six elements, differences between mean shifts were 0.32 V off, where 0.25 was allowed and predicting no change gives 0.44. That supports a large change's direction, and not its size. The other quantities are unchecked. No measured shift was compared for Ce. No measured shift was compared for In.", "limits": "There is no silicon channel, gate metal or fixed charge, and the layer was put at the interface by hand. The potentials have no explicit long-range electrostatics. PET-MAD's energies favour large dipoles more than r²SCAN's do, so it probably exaggerates differences between layers. The slab's free faces can set its gap. The melt's height is fixed by an assumed volume for each oxide, which the added thickness mostly repeats.", "note": "This is one small glass. Its step scatters from glass to glass by 0.6 to 1.2 V, depending on the layer, so only the mean of many is a prediction. A state's shares are as the DFT code divides it among the atoms, and another division would give other shares.", "zero_of_the_shifts": "The blank only adds HfO₂ to HfO₂, which should shift nothing, yet its vacuum step lies 0.26 ± 0.05 V from that of the stack with no layer, for an unknown cause. So the zero of these shifts is unsure by about that much, and those from the blank were mostly more negative than the measured ones.", "threshold_shift_of_all_cells_V": {"mean": -0.339, "standard_error": 0.061, "cells": 121, "mean_from_the_stack_with_no_layer": -0.083}, "r2SCAN": {"vacuum_step_hafnia_less_silica_eV": 0.528, "slab_gap_eV": 0.241, "highest_filled_state_shares": {"O": 0.95, "Si": 0.0, "Hf": 0.05, "In": 0.0, "Ce": 0.0}, "lowest_empty_state_shares": {"O": 0.04, "Si": 0.0, "Hf": 0.0, "In": 0.0, "Ce": 0.96}, "threshold_shift_V": -1.494, "largest_force_left_eV_per_angstrom": 0.594, "dopants": {"Ce": {"effective_coordination_number": 5.55, "oxygen_bond_angstrom": 2.273, "share_of_its_oxygens_on_Si": 0.54, "share_of_its_oxygens_on_Hf": 0.46}, "In": {"effective_coordination_number": 4.87, "oxygen_bond_angstrom": 2.124, "share_of_its_oxygens_on_Si": 0.58, "share_of_its_oxygens_on_Hf": 0.26}}, "Si_O_Si_bridges": 34, "oxygens_on_one_Si": 28, "O_O_bonds": 0}, "HSE06_on_that_structure": {"vacuum_step_hafnia_less_silica_eV": 0.589, "slab_gap_eV": 1.579}, "structure_from_the_learned_potentials": {"cell_angstrom": [10.5, 10.5, 29.0], "elements": "O Si Si Si O O O Si O O O O O O O Si O O Si Si O O Si O O Si O O Si O Si O Si O Si O O O Si O O O O O Si Si O O O Si O O O O Si O O Si O O O O O Si O Si O Si Si Si O O O O Hf O O O Hf Hf O Hf O Hf Hf O O Hf O O O O Hf O O O O Hf Hf O O O Hf O O Hf O O O O Hf O Hf Hf O O Hf Hf Hf O O O O O O O O O Hf O O Hf Hf Hf Hf O O O O Hf O O O O O O O O In O In O In O Ce Ce O O Ce O In O O O O Ce", "tags": "0001010110010101001110110111000101111000000100001001010101111010110001011212121111122222121211121222222211212221121212112122121111212212112221111111111111111111111111", "positions_angstrom": [[7.743, 0.365, 5.473], [9.655, 6.299, 8.092], [7.18, 1.645, 6.348], [0.043, 6.555, 10.689], [1.966, 5.513, 5.675], [2.685, 3.841, 9.662], [10.245, 7.582, 7.306], [1.679, 9.036, 10.109], [0.378, 10.055, 10.344], [6.762, 8.245, 5.278], [7.498, 1.3, 7.926], [9.543, 2.026, 10.032], [8.402, 5.485, 7.441], [6.892, 5.851, 14.213], [0.429, 5.288, 8.013], [1.95, 8.941, 15.818], [3.124, 0.401, 6.699], [3.268, 7.054, 7.437], [8.858, 1.372, 13.613], [2.483, 3.124, 11.12], [7.005, 6.158, 11.417], [9.973, 4.476, 5.721], [5.46, 6.629, 11.09], [4.47, 6.207, 12.301], [5.882, 6.712, 7.266], [0.24, 4.762, 17.059], [5.411, 8.277, 10.98], [7.261, 10.014, 10.021], [1.796, 0.036, 7.569], [5.55, 1.588, 6.148], [4.544, 6.226, 8.024], [5.609, 6.305, 17.771], [3.195, 3.532, 8.116], [9.272, 6.606, 9.613], [7.922, 1.692, 16.301], [9.958, 2.346, 14.328], [10.027, 7.311, 12.026], [1.057, 1.199, 8.464], [6.973, 10.341, 8.475], [4.412, 6.795, 5.139], [4.245, 4.676, 7.641], [9.366, 8.758, 5.287], [4.045, 2.17, 8.224], [6.84, 3.319, 10.273], [7.913, 9.271, 5.867], [8.308, 4.665, 6.044], [7.144, 5.593, 5.24], [2.264, 9.379, 8.615], [0.18, 4.977, 10.926], [2.872, 6.86, 5.859], [5.365, 10.351, 8.117], [4.828, 6.243, 9.62], [7.734, 9.245, 7.516], [2.471, 9.216, 11.518], [6.051, 6.814, 5.654], [1.435, 1.898, 10.971], [7.751, 3.126, 6.018], [6.513, 9.395, 11.35], [5.736, 3.25, 13.494], [0.843, 10.038, 17.998], [5.577, 0.129, 11.887], [1.903, 3.441, 7.104], [7.496, 8.73, 12.435], [0.908, 4.65, 6.581], [1.231, 7.463, 10.069], [6.066, 7.543, 16.849], [0.64, 10.018, 6.598], [0.274, 8.526, 6.107], [4.538, 0.976, 7.266], [0.404, 1.183, 9.958], [1.712, 7.989, 5.469], [2.996, 9.906, 16.684], [2.062, 3.898, 12.542], [2.168, 5.832, 22.04], [10.18, 2.476, 19.569], [10.141, 2.337, 21.833], [2.427, 0.919, 13.664], [2.169, 9.332, 22.043], [2.531, 0.279, 18.734], [5.241, 5.654, 19.597], [7.831, 0.947, 14.817], [1.398, 5.837, 19.411], [0.769, 0.719, 20.13], [3.635, 9.331, 23.44], [6.299, 0.588, 22.338], [7.414, 2.339, 22.041], [4.886, 5.837, 21.856], [6.299, 7.586, 22.339], [10.281, 3.331, 17.633], [4.93, 0.585, 23.813], [8.027, 2.386, 12.623], [7.745, 4.088, 23.857], [10.367, 9.25, 19.549], [0.785, 4.08, 20.154], [4.855, 3.628, 18.361], [7.412, 9.338, 22.043], [6.338, 0.501, 20.24], [3.634, 2.331, 23.44], [8.891, 2.336, 23.421], [10.184, 7.587, 23.788], [7.743, 0.589, 23.856], [10.14, 5.836, 21.833], [3.634, 5.831, 23.438], [4.886, 9.337, 21.857], [4.527, 0.741, 18.542], [4.974, 0.181, 16.47], [2.486, 7.581, 23.856], [10.139, 5.96, 18.022], [2.487, 4.081, 23.856], [4.93, 7.583, 23.813], [1.055, 0.582, 22.321], [4.965, 0.068, 14.547], [5.23, 9.369, 19.673], [1.055, 4.081, 22.318], [8.282, 2.34, 19.352], [2.486, 0.581, 23.861], [6.244, 2.254, 19.207], [8.891, 5.835, 23.421], [3.389, 3.646, 17.08], [2.101, 2.14, 17.964], [10.185, 4.083, 23.789], [5.776, 9.006, 17.633], [10.182, 0.586, 23.789], [4.93, 4.085, 23.814], [3.305, 9.19, 19.602], [4.887, 2.338, 21.857], [0.904, 7.665, 20.109], [9.261, 1.11, 16.975], [7.458, 3.957, 14.161], [5.966, 7.537, 20.182], [2.169, 2.33, 22.042], [8.209, 6.958, 13.063], [1.054, 7.582, 22.318], [8.89, 9.336, 23.421], [9.59, 7.443, 16.598], [7.414, 5.837, 22.041], [1.717, 3.224, 15.37], [9.571, 0.161, 12.872], [7.745, 7.586, 23.855], [6.299, 4.087, 22.339], [10.14, 9.336, 21.833], [3.985, 4.59, 15.36], [6.33, 4.068, 20.245], [1.195, 7.735, 16.539], [3.891, 2.477, 11.609], [7.616, 7.351, 16.461], [10.28, 5.265, 15.59], [9.189, 8.535, 18.248], [5.934, 2.165, 11.662], [5.095, 7.721, 15.554], [3.773, 9.887, 13.032], [1.814, 4.966, 17.516], [4.752, 6.165, 14.312], [6.629, 1.32, 17.216], [3.58, 2.586, 14.029], [8.688, 3.922, 10.681], [9.455, 7.832, 14.481], [0.689, 9.919, 15.28], [0.446, 9.132, 13.195], [7.788, 3.285, 15.973], [0.424, 4.187, 13.832], [4.063, 1.992, 16.13], [2.529, 8.53, 14.312], [3.3, 5.783, 19.507], [9.006, 4.858, 13.064], [0.724, 1.466, 16.219]]}, "structure_after_r2SCAN": {"cell_angstrom": [10.5, 10.5, 29.0], "elements": "O Si Si Si O O O Si O O O O O O O Si O O Si Si O O Si O O Si O O Si O Si O Si O Si O O O Si O O O O O Si Si O O O Si O O O O Si O O Si O O O O O Si O Si O Si Si Si O O O O Hf O O O Hf Hf O Hf O Hf Hf O O Hf O O O O Hf O O O O Hf Hf O O O Hf O O Hf O O O O Hf O Hf Hf O O Hf Hf Hf O O O O O O O O O Hf O O Hf Hf Hf Hf O O O O Hf O O O O O O O O In O In O In O Ce Ce O O Ce O In O O O O Ce", "tags": "0001010110010101001110110111000101111000000100001001010101111010110001011212121111122222121211121222222211212221121212112122121111212212112221111111111111111111111111", "positions_angstrom": [[7.743, 0.365, 5.473], [9.655, 6.299, 8.092], [7.18, 1.645, 6.348], [0.02, 6.695, 10.739], [1.966, 5.513, 5.675], [2.681, 3.795, 9.639], [10.245, 7.582, 7.306], [1.607, 9.16, 10.108], [0.247, 10.134, 10.267], [6.762, 8.245, 5.278], [7.498, 1.3, 7.926], [9.467, 2.228, 9.891], [8.402, 5.485, 7.441], [6.787, 6.236, 14.189], [0.429, 5.288, 8.013], [1.946, 9.384, 15.873], [3.124, 0.401, 6.699], [3.268, 7.054, 7.437], [8.737, 1.683, 13.382], [2.439, 3.041, 11.049], [6.921, 6.265, 11.309], [9.973, 4.476, 5.721], [5.405, 6.804, 10.981], [4.416, 6.663, 12.245], [5.882, 6.712, 7.266], [0.144, 5.43, 16.396], [5.482, 8.383, 10.532], [7.291, 10.184, 10.032], [1.796, 0.036, 7.569], [5.55, 1.588, 6.148], [4.544, 6.226, 8.024], [5.695, 7.065, 17.362], [3.195, 3.532, 8.116], [9.284, 6.565, 9.618], [7.947, 2.21, 16.073], [9.889, 2.692, 13.913], [9.926, 7.576, 11.942], [1.057, 1.199, 8.464], [6.973, 10.341, 8.475], [4.412, 6.795, 5.139], [4.245, 4.676, 7.641], [9.366, 8.758, 5.287], [4.045, 2.17, 8.224], [6.634, 3.416, 10.113], [7.913, 9.271, 5.867], [8.308, 4.665, 6.044], [7.144, 5.593, 5.24], [2.264, 9.379, 8.615], [0.184, 5.153, 11.147], [2.872, 6.86, 5.859], [5.365, 10.351, 8.117], [4.739, 6.196, 9.615], [7.734, 9.245, 7.516], [2.368, 9.466, 11.51], [6.051, 6.814, 5.654], [1.25, 1.957, 10.972], [7.751, 3.126, 6.018], [6.39, 9.503, 11.229], [5.554, 3.671, 13.136], [0.83, 10.719, 17.738], [5.422, 0.177, 11.793], [1.903, 3.441, 7.104], [7.269, 8.854, 12.396], [0.908, 4.65, 6.581], [1.212, 7.57, 10.1], [6.092, 8.356, 16.494], [0.64, 10.018, 6.598], [0.274, 8.526, 6.107], [4.538, 0.976, 7.266], [0.264, 1.273, 9.888], [1.712, 7.989, 5.469], [2.943, 10.572, 16.449], [2.169, 4.031, 12.307], [2.241, 6.724, 21.644], [10.466, 3.38, 19.044], [10.214, 3.229, 21.437], [2.007, 1.219, 13.863], [2.242, 10.225, 21.646], [2.501, 0.96, 18.513], [5.269, 6.479, 19.216], [7.727, 1.379, 14.636], [1.417, 6.823, 18.623], [0.841, 1.515, 19.798], [3.707, 10.224, 23.044], [6.372, 1.481, 21.942], [7.487, 3.232, 21.644], [4.959, 6.73, 21.46], [6.372, 8.479, 21.942], [10.238, 4.018, 17.05], [5.002, 1.478, 23.416], [7.827, 2.582, 12.357], [7.817, 4.981, 23.461], [10.297, 10.101, 19.318], [0.811, 5.098, 19.604], [4.994, 4.345, 18.064], [7.484, 10.23, 21.647], [6.395, 1.367, 19.845], [3.707, 3.223, 23.044], [8.964, 3.229, 23.025], [10.256, 8.479, 23.391], [7.816, 1.482, 23.46], [10.212, 6.728, 21.437], [3.706, 6.724, 23.042], [4.959, 10.229, 21.461], [4.451, 1.421, 18.227], [4.932, 0.929, 16.281], [2.559, 8.473, 23.46], [9.976, 6.673, 17.285], [2.559, 4.974, 23.46], [5.002, 8.475, 23.417], [1.127, 1.474, 21.925], [4.762, 1.01, 14.282], [5.256, 10.195, 19.351], [1.127, 4.974, 21.922], [8.498, 3.197, 18.915], [2.559, 1.474, 23.465], [6.519, 3.164, 18.956], [8.964, 6.728, 23.024], [3.347, 4.371, 17.034], [1.948, 2.91, 17.849], [10.257, 4.976, 23.393], [5.757, 9.773, 17.294], [10.254, 1.479, 23.392], [5.002, 4.978, 23.418], [3.343, 9.855, 19.267], [4.96, 3.231, 21.461], [0.878, 8.501, 19.69], [9.321, 1.626, 16.637], [7.237, 4.342, 13.907], [6.003, 8.364, 19.767], [2.242, 3.223, 21.646], [8.14, 7.207, 13.001], [1.126, 8.475, 21.922], [8.963, 10.228, 23.024], [9.569, 8.489, 16.418], [7.486, 6.729, 21.645], [1.641, 3.691, 14.97], [9.404, 0.389, 12.74], [7.817, 8.478, 23.459], [6.372, 4.98, 21.943], [10.212, 10.229, 21.437], [3.975, 5.114, 15.203], [6.497, 5.024, 19.855], [1.449, 8.221, 16.876], [3.716, 2.176, 11.587], [7.643, 8.309, 16.076], [10.345, 5.736, 14.843], [9.015, 9.368, 18.102], [5.794, 2.222, 11.584], [5.112, 8.494, 15.19], [3.542, 10.454, 12.991], [1.706, 5.632, 16.894], [4.67, 6.774, 14.257], [6.636, 1.97, 16.998], [3.524, 3.134, 13.961], [8.419, 4.115, 10.523], [9.418, 8.278, 14.245], [0.408, 9.964, 15.406], [0.362, 9.443, 13.16], [7.816, 3.779, 15.664], [0.339, 4.51, 13.281], [3.875, 2.665, 16.044], [2.447, 8.943, 14.339], [3.3, 6.361, 18.817], [8.701, 5.08, 12.737], [0.785, 1.952, 15.805]]}, "run_times": ["melt and quench of 2 cells with the learned potential PET-MAD, 64 runs (166 atoms): 2,064 to 6,425 s each on 4 vCPUs (AMD EPYC, Intel Xeon).", "r²SCAN relaxation, 127 runs (166 atoms): 439 to 4,465 s each on 16 vCPUs (AMD EPYC, Intel Xeon).", "HSE06 single point, 4 runs (166 atoms): 802 to 1,595 s each on 16 vCPUs (AMD EPYC, Intel Xeon).", "r²SCAN relaxation, with no result as it passed its time limit: 21,604 s on 16 vCPUs (AMD EPYC)."]}